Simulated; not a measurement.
{"formula": "SmBS3", "space_group": "Pna2_1", "property": "band gap", "method": {"name": "HSE06, without phonons or spin–orbit coupling", "program": "our DFT code", "known_error": "In our tests on six semiconductors with 4f electrons in the core, HSE06's gap was narrower than the measured one, mostly an edge of absorption, by 0.35 eV on average and by up to 0.6."}, "notes": ["HSE06's band edges were sought on its k-mesh, at points where the ground state's bands lie at or near their edges, and where its own levels pointed to a narrower gap. So a place that symmetry doesn't fix is usually taken from those bands, and is only rough.", "Real 4f levels can lie within the gap, and absorb light below it.", "Coordinates of k are in the reciprocal axes of the conventional cell.", "The remaining notes are on the crystal's structure and ground state.", "Sm is calculated as trivalent, with its 4f electrons held in the core, so their moment and levels are left out. Its PAW file is pslibrary's, regenerated with an added f projector that was set by agreement with VASP.", "Sm's empty 4f level may really lie below the conduction band, and narrow the gap."], "values": {"band_gap_eV": 3.31, "gap_type": "indirect", "valence_top_at": "zone-boundary point k = (0, 0.5, 0.5)", "conduction_bottom_at": "near k = (0.25, 0.25, 0)", "least_direct_gap_eV": 3.39, "least_direct_gap_at": "zone-boundary point k = (0, 0.5, 0.5)"}, "structure": {"cell": {"a": 7.389, "b": 6.078, "c": 8.854}, "sites": [["Sm", "4a", 0.1177, 0.0619, 0], ["B", "4a", 0.1435, 0.5998, 0.1697], ["S", "4a", 0.0043, 0.3867, 0.5082], ["S", "4a", 0.1741, 0.8318, 0.2976], ["S", "4a", 0.2061, 0.8655, 0.6988]], "relaxed_in": "r²SCAN", "starting_structure": "a measured one from the Crystallography Open Database"}, "ground_state": {"method": "r²SCAN", "program": "our DFT code", "energy_above_hull_meV_per_atom": 0, "band_gap_eV": 2.7, "magnetic_order_without_4f_moments": "none"}, "run_times": {"this_property": ["Our DFT code, HSE06 single point with band energies (20 atoms, 36 k-points, bands at 7 k-points): 5.1 min on 16 vCPUs (AMD EPYC)."]}}